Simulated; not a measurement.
{"reaction": "[Cd(H₂PO₄)(H₂O)₅]⁺ + H₂PO₄⁻ ⇌ [Cd(H₂PO₄)₂(H₂O)₄] + H₂O", "what": "Binding of H₂PO₄⁻, to give Cd(II) with 2 × phosphate, at a net charge of 0", "ligand": {"name": "phosphate", "as_a_neutral_molecule": "H₃PO₄", "SMILES_without_its_movable_protons,_and_with_its_donors_numbered": "[O-:1]P([O-:2])([O-:3])=[O:4]"}, "about": "An equilibrium in water at 25 °C and infinite dilution, of the sort that decides what wet etches, cleans and polishes dissolve and keep in solution. A complex here has one central atom, and is given in its lowest form found, with whatever number of bound waters that has. Ions and ligands are crossed to fill series, so many of these species would really precipitate, polymerise or react further, or form too slowly to be seen, and none of that is considered.", "series": ["Binding of H₂PO₄⁻, to give M(II) with 2 × phosphate, at a net charge of 0", "Binding of L, with a charge of −1, to give Cd(II) with 2 × L, at a net charge of 0", "Binding of H₂PO₄⁻, to give Cd(II) with n × phosphate, at a net charge of +2 − n"], "method": {"solvent": "There are two models of the water, both inside a continuum. The fuller one gives each solute 12 explicit outer waters, beyond any that are bound to its centre. The other has no outer waters. The continuum has no hydrogen bonds, and hydrates small or highly charged ions too weakly, so without outer waters a reaction that neutralises charge is often too favourable by many powers of ten.", "structures": "The learned potential OrbMol-v2, with a cheap continuum and corrections from DFT, searched the number of bound waters, the donors, the protons' places, the shape and the conformation. The lowest forms were then relaxed in B3LYP-D4 by PySCF, in C-PCM water with SMD's radii, with def2-SVP on H to F, def2-TZVP on heavier atoms (less the main groups' f functions), and diffuse functions on N, chalcogens and halogens. They were ranked by their free energy in ωB97M-V, the main method, less 8 kJ/mol for each bound water, which is our estimate of its gain from outer waters. The lowest was given outer waters, as were any close second and any likely form with one or two more bound waters, which may last only among outer ones. The lowest of those was then taken, by that method and the potential's vibrations, or by DFT's own where those were in doubt. It's used in every method. The model with no outer waters uses the form from which that cluster was begun, which needn't be its own lowest. Except under its clusters, a species is described below as it is with no outer waters.", "outer_waters": "The learned potential searched about 250 arrangements of the outer waters on that form, and B3LYP-D4 relaxed the whole of the likeliest cluster in which the solute keeps its protons and ligands. Its vibrations are from one-sided differences of DFT's forces, less the potential's estimate of their anharmonic error. A solute X has the chemical potential of X(H₂O)₁₂, less that of (H₂O)₁₂ at a twelfth of the liquid's concentration. One minimum so stands for the liquid's many arrangements. Bound waters may come off as it relaxes, which leaves more than 12 outer ones, and those further ones are subtracted at water's own chemical potential. The solute's conformation isn't searched again among the waters, so it may keep an inner hydrogen bond that they would really open. A free ligand, or an ion with only water's ligands, usually has the mean of two or three independent searches. Any CCSD(T) value with outer waters is ωB97M-V's, plus what CCSD(T) changes in the reaction without them, in which each proton is for this counted as H₃O⁺ less H₂O. There is none if a species has another form among the waters.", "free_energies": "All methods share the terms for nuclear motion: a rigid rotor with B3LYP-D4's unscaled harmonic vibrations, from differences of its forces, with Grimme's free-rotor entropy for modes under about 100 cm⁻¹. Small imaginary wavenumbers, which waters' nearly free turns often give, count as real. The terms include the spin's multiplicity and the symmetry number, which for a complex and its clusters is that of its donors on the nearest ideal polyhedron, halved if it's chiral and its ligand isn't. A linear complex has the whole molecule's, if that is larger. Other forms, conformers and orbital degeneracy aren't counted. Solutes are at 1 mol/L, and water is the pure liquid.", "energies": "Final energies are single points by PySCF, in the def2-TZVPD basis with density fitting, in SMD's continuum of water at 25 °C, with SMD18's radii for Br and I and at least 2 Å for each metal. Elements past Kr have def2's scalar-relativistic core potentials, and there is no other relativity, no spin–orbit coupling and no counterpoise correction. The second continuum is C-PCM, with 1.2 times the van der Waals radii (1.32 Å for H, and at least 2.4 Å for metals) and no surface tensions. The values in a vacuum are on the same structures. There most ions with two or more negative charges don't bind their last electrons, which only the basis holds in.", "water": "With outer waters, a water molecule's chemical potential is the step from (H₂O)₁₂ to (H₂O)₁₃, by the means of about 16 searches of each. Without them, it's that of one molecule in the continuum, at 55.34 mol/L.", "properties": "Charges, spins and Wiberg's bond orders are of ωB97M-V's orbitals in SMD, in intrinsic atomic orbitals that are built on the free atoms' Hartree–Fock orbitals. The frontier levels are that calculation's too, where the lowest empty one is often a diffuse state, and the dipole is about the centre of mass.", "tests": "Of 464 species that were searched again with twice the starts, 13 came out over 14 kJ/mol lower with outer waters, which is 2.5 powers of ten in a constant, and 13 as much higher. The largest fall was 25 kJ/mol. Of 925 searches of outer waters on ions that had several, 1 ended over 25 kJ/mol above their middle one, or the lower of two. Such a stray is left out, but wouldn't be noticed in a complex with a ligand, which nearly always has only one. In 189 reactions with no outer waters, ωB97M-V/def2-QZVPPD was 2.9 kJ/mol from the main method on average (4.2% of their free energies' mean size). In 189 reactions with no outer waters, ωB97M-V by Psi4 was 0.9 kJ/mol from the main method on average (1.3% of their free energies' mean size).", "runs": "The runs below include those on rival forms, whose warnings needn't apply to the forms that are used."}, "results": [{"model": "with 12 outer waters", "equation": "[Cd(H₂PO₄)(H₂O)₅]⁺ + H₂PO₄⁻ ⇌ [Cd(H₂PO₄)₂(H₂O)₄] + H₂O", "known_error": "Against 553 binding constants that were measured, or follow from measured constants, ωB97M-V's values with 12 outer waters were 2.5 powers of ten off on average (50% of their mean size), with a mean error of +1.8. The other methods' average misses were: PBE0-D3(BJ) 3.3, r²SCAN-D4 2.9, CCSD(T) 2.5 (on 131). Between like-charged cases that differ only in the ion or the ligand, the 2741 changes were off by 67% of their measured mean size, and 92% of the 1754 of a power of ten or more had the right sign. Within one oxidation state, the 2708 changes were off by 67% of their measured mean size, and 92% of the 1736 of a power of ten or more had the right sign. The check of ωB97M-V, whose marks were 2 powers of ten, 50% and 85%, was missed. For the 270 with a ligand that we class, like this one, as binding by one donor, the mean error was +0.3, with a standard deviation of 1.9. For the 47 with this case's charges, the mean error was +0.0, with a standard deviation of 2.1. For the 25 with this ion, the mean error was +1.1, with a standard deviation of 2.6. For the 30 with this ligand, the mean error was −0.5, with a standard deviation of 2.0.", "scatter": "Independent searches of one solute's outer waters scatter by about 6 kJ/mol, which here is a standard deviation of about 1.5 in the value.", "log₁₀ K of binding": {"ωB97M-V": 0.1, "PBE0-D3(BJ)": 0.1, "r²SCAN-D4": -0.2}, "agreement": "The 3 methods differ in sign, and span 0.3. They share the structures and the model of the water, whose errors aren't in that spread."}, {"model": "with no outer waters", "equation": "[Cd(H₂PO₄)(H₂O)₅]⁺ + H₂PO₄⁻ ⇌ [Cd(H₂PO₄)₂(H₂O)₄] + H₂O", "known_error": "Against 553 binding constants that were measured, or follow from measured constants, ωB97M-V's values with no outer waters were 9.3 powers of ten off on average (185% of their mean size), with a mean error of +9.3. The other methods' average misses were: PBE0-D3(BJ) 10.0, r²SCAN-D4 10.1, LC-ωPBE-D3(BJ) 10.4, CCSD(T) 9.1 (on 188). Between like-charged cases that differ only in the ion or the ligand, the 2741 changes were off by 121% of their measured mean size, and 93% of the 1754 of a power of ten or more had the right sign. Within one oxidation state, the 2708 changes were off by 120% of their measured mean size, and 93% of the 1736 of a power of ten or more had the right sign. The check of ωB97M-V, whose marks were 2 powers of ten, 50% and 85%, was missed. For the 270 with a ligand that we class, like this one, as binding by one donor, the mean error was +6.9, with a standard deviation of 5.1. For the 47 with this case's charges, the mean error was +7.4, with a standard deviation of 4.2. For the 25 with this ion, the mean error was +6.9, with a standard deviation of 4.5. For the 30 with this ligand, the mean error was +6.5, with a standard deviation of 3.8.", "log₁₀ K of binding": {"ωB97M-V": 7.2, "PBE0-D3(BJ)": 7.8, "r²SCAN-D4": 8.2, "LC-ωPBE-D3(BJ)": 7.8}, "agreement": "The 4 methods agree in sign, and span 1.0, or 14% of ωB97M-V's value. They share the structures and the model of the water, whose errors aren't in that spread.", "in_another_continuum": {"ωB97M-V in C-PCM": 10.3}}], "free_energy's_parts_kJ_per_mol": {"ωB97M-V energy in a vacuum": -510.3, "ωB97M-V SMD solvation": 441.7, "B3LYP-D4 nuclear motion, with spin and symmetry": 27.7, "total with no outer waters": -40.9, "ωB97M-V change to the model with outer waters": 40.3, "total with 12 outer waters": -0.6}, "species": [{"species": "[Cd(H₂PO₄)(H₂O)₅]⁺", "spin": "singlet", "coordination_number": 6, "shape": "octahedral", "opposite_each_other": ["H₂O and H₂O", "H₂O and H₂O", "H₂O and phosphoryl O of H₂PO₄"], "bonds_to_the_centre": [{"donor": "phosphoryl O of H₂PO₄", "B3LYP-D4_lengths_Å": [2.276], "ωB97M-V_bond_orders": [0.13]}, {"donor": "H₂O", "B3LYP-D4_lengths_Å": [2.335, 2.346, 2.347, 2.356, 2.367], "ωB97M-V_bond_orders": [0.11, 0.1, 0.1, 0.11, 0.1]}], "ωB97M-V_charges_e": {"Cd": 1.59, "H₂PO₄": -0.8, "H₂O, on average": 0.04}, "the_ligands'_movable_protons_are_on": {"phosphoryl O": 2}, "most_positive_proton": {"on": "O", "ωB97M-V_charge_e": 0.437, "B3LYP-D4_bond_length_Å": 0.973}, "ωB97M-V_levels_eV": {"highest filled": -10.8, "lowest empty": 0.297}, "ωB97M-V_dipole_D": 13.94, "ωB97M-V_SMD_solvation_energy_kJ_per_mol": -387.0, "B3LYP-D4_zero_point_energy_kJ_per_mol": 420.2, "symmetry_number": 4, "searched": {"relaxations by the learned potential": 660, "constitutions ranked by DFT": 61, "forms that DFT began to relax": 15}, "other_forms": [{"form": "[Cd(H₂PO₄)(H₂O)₆]⁺", "spin": "singlet", "shape": "pentagonal bipyramidal", "donors": {"phosphoryl O of H₂PO₄": 1, "H₂O": 6}, "the_ligands'_movable_protons_are_on": {"phosphoryl O": 2}, "free_energy_above_it_with_no_outer_waters_kJ_per_mol": {"ωB97M-V": 15.0, "PBE0-D3(BJ)": 19.7, "r²SCAN-D4": 13.4, "LC-ωPBE-D3(BJ)": 22.0}}, {"form": "[Cd(H₂PO₄)(H₂O)₄]⁺", "spin": "singlet", "shape": "octahedral", "donors": {"phosphoryl O of H₂PO₄": 2, "H₂O": 4}, "the_ligands'_movable_protons_are_on": {"phosphoryl O": 2}, "free_energy_above_it_with_no_outer_waters_kJ_per_mol": {"ωB97M-V": 7.0, "PBE0-D3(BJ)": 9.1, "r²SCAN-D4": 10.9, "LC-ωPBE-D3(BJ)": 4.2}}], "its_clusters_with_outer_waters": [{"hydrogen_bonds_given_to_the_outer_waters": 9, "hydrogen_bonds_taken_from_them": 5, "ωB97M-V_charge_on_them_e": 0.4, "B3LYP-D4_bonds_to_the_centre_Å": {"phosphoryl O of H₂PO₄": [2.308], "H₂O": [2.276, 2.355, 2.358, 2.371, 2.391]}, "ωB97M-V_chemical_potential_less_that_with_no_outer_waters_kJ_per_mol": -41.1}]}, {"species": "H₂PO₄⁻", "spin": "singlet", "the_ligands'_movable_protons_are_on": {"phosphoryl O": 2}, "most_positive_proton": {"on": "O", "ωB97M-V_charge_e": 0.425, "B3LYP-D4_bond_length_Å": 0.972}, "ωB97M-V_most_negative_donor's_charge_e": -1.15, "ωB97M-V_levels_eV": {"highest filled": -10.237, "lowest empty": 0.925}, "ωB97M-V_dipole_D": 7.3, "ωB97M-V_SMD_solvation_energy_kJ_per_mol": -314.3, "B3LYP-D4_zero_point_energy_kJ_per_mol": 95.9, "symmetry_number": 1, "searched": {"relaxations by the learned potential": 176, "constitutions ranked by DFT": 1, "forms that DFT began to relax": 2}, "its_clusters_with_outer_waters": [{"hydrogen_bonds_given_to_the_outer_waters": 2, "hydrogen_bonds_taken_from_them": 7, "ωB97M-V_charge_on_them_e": -0.21, "ωB97M-V_chemical_potential_less_that_with_no_outer_waters_kJ_per_mol": -25.5}, {"hydrogen_bonds_given_to_the_outer_waters": 2, "hydrogen_bonds_taken_from_them": 8, "ωB97M-V_charge_on_them_e": -0.24, "ωB97M-V_chemical_potential_less_that_with_no_outer_waters_kJ_per_mol": -30.9}, {"hydrogen_bonds_given_to_the_outer_waters": 2, "hydrogen_bonds_taken_from_them": 6, "ωB97M-V_charge_on_them_e": -0.21, "ωB97M-V_chemical_potential_less_that_with_no_outer_waters_kJ_per_mol": -27.9}]}, {"species": "[Cd(H₂PO₄)₂(H₂O)₄]", "spin": "singlet", "coordination_number": 6, "shape": "octahedral", "opposite_each_other": ["H₂O and H₂O", "H₂O and phosphoryl O of H₂PO₄", "H₂O and phosphoryl O of H₂PO₄"], "bonds_to_the_centre": [{"donor": "phosphoryl O of H₂PO₄", "B3LYP-D4_lengths_Å": [2.293, 2.345], "ωB97M-V_bond_orders": [0.12, 0.1]}, {"donor": "H₂O", "B3LYP-D4_lengths_Å": [2.333, 2.339, 2.339, 2.39], "ωB97M-V_bond_orders": [0.12, 0.1, 0.1, 0.1]}], "ωB97M-V_charges_e": {"Cd": 1.59, "H₂PO₄, on average": -0.85, "H₂O, on average": 0.03}, "the_ligands'_movable_protons_are_on": {"phosphoryl O": 4}, "most_positive_proton": {"on": "O", "ωB97M-V_charge_e": 0.439, "B3LYP-D4_bond_length_Å": 0.973}, "ωB97M-V_levels_eV": {"highest filled": -10.538, "lowest empty": 0.397}, "ωB97M-V_dipole_D": 17.6, "ωB97M-V_SMD_solvation_energy_kJ_per_mol": -228.9, "B3LYP-D4_zero_point_energy_kJ_per_mol": 459.1, "symmetry_number": 2, "searched": {"relaxations by the learned potential": 308, "constitutions ranked by DFT": 32, "forms that DFT began to relax": 9}, "other_forms": [{"form": "[Cd(H₂PO₄)₂(H₂O)₃]", "spin": "singlet", "shape": "trigonal bipyramidal", "donors": {"phosphoryl O of H₂PO₄": 2, "H₂O": 3}, "the_ligands'_movable_protons_are_on": {"phosphoryl O": 4}, "free_energy_above_it_with_no_outer_waters_kJ_per_mol": {"ωB97M-V": 9.3, "PBE0-D3(BJ)": 6.0, "r²SCAN-D4": 13.4, "LC-ωPBE-D3(BJ)": 4.1}}], "B3LYP-D4_harmonic_wavenumbers_cm⁻¹": "30 35 41 44 63 70 78 80 84 92 110 115 125 138 148 164 177 190 210 230 240 256 270 276 296 353 361 379 390 393 398 408 415 473 478 485 495 500 503 510 515 520 552 764 783 827 836 851 885 888 892 990 1010 1024 1057 1133 1134 1191 1253 1577 1579 1597 1603 2999 3221 3251 3461 3748 3748 3751 3760 3799 3801 3824 3826", "B3LYP-D4_atoms_Å": "Cd 0.000 0.000 0.000; O -1.961 1.089 0.683; P -3.243 0.305 0.944; O -3.542 -0.757 -0.071; O -4.477 1.322 1.073; O -3.216 -0.261 2.422; O 0.976 0.776 1.925; P 0.052 1.015 3.098; O -0.860 2.292 2.799; O 0.872 1.456 4.389; O -0.806 -0.161 3.496; O 1.951 -1.012 -0.801; O -0.393 -1.918 1.371; O -1.365 -0.984 -1.616; O 0.638 1.883 -1.231; H 0.064 2.640 -1.026; H -0.559 -1.493 2.245; H 1.962 -1.964 -0.606; H -2.243 -1.002 -1.145; H 2.038 -0.951 -1.766; H -1.391 2.099 1.978; H -1.233 -2.338 1.130; H 0.542 1.748 -2.188; H -1.123 -1.912 -1.763; H -2.315 -0.219 2.873; H -4.826 1.623 0.216; H 1.544 2.143 4.233", "its_clusters_with_outer_waters": [{"hydrogen_bonds_given_to_the_outer_waters": 8, "hydrogen_bonds_taken_from_them": 8, "ωB97M-V_charge_on_them_e": 0.15, "B3LYP-D4_bonds_to_the_centre_Å": {"phosphoryl O of H₂PO₄": [2.288, 2.379], "H₂O": [2.341, 2.348, 2.352, 2.362]}, "ωB97M-V_chemical_potential_less_that_with_no_outer_waters_kJ_per_mol": -37.9}], "the_first_cluster's_B3LYP-D4_atoms_Å": "Cd 0.000 0.000 0.000; O -2.131 0.934 0.495; P -3.390 0.079 0.660; O -3.509 -1.027 -0.363; O -4.666 1.010 0.630; O -3.424 -0.503 2.128; O 0.691 0.916 1.980; P -0.333 1.145 3.082; O -1.322 2.317 2.655; O 0.344 1.763 4.354; O -1.137 -0.101 3.417; O 2.002 -0.746 -0.956; O -0.420 -1.839 1.405; O -1.105 -1.100 -1.775; O 0.450 1.881 -1.331; H -0.394 2.376 -1.450; H -0.757 -1.386 2.211; H 2.109 -1.727 -0.835; H -2.034 -1.104 -1.449; H 1.851 -0.595 -1.915; H -1.785 2.036 1.821; H -1.142 -2.449 1.090; H 0.655 1.488 -2.206; H -0.820 -2.049 -1.767; H -2.588 -0.333 2.665; H -4.794 1.481 -0.263; H 1.282 1.426 4.583; O 4.337 0.217 0.184; H 3.527 -0.046 -0.314; H 4.429 1.169 0.032; O 2.714 0.904 4.931; H 3.333 1.639 5.063; H 3.011 0.452 4.099; O -2.324 -3.422 0.362; H -1.736 -3.661 -0.385; H -2.841 -2.646 0.045; O -2.110 2.953 -1.298; H -2.179 2.286 -0.569; H -2.119 3.818 -0.860; O -4.625 -0.371 -2.793; H -3.930 -0.499 -3.456; H -4.226 -0.677 -1.944; O 2.180 -3.386 -0.402; H 2.954 -3.904 -0.672; H 2.209 -3.330 0.590; O -4.823 2.156 -1.714; H -4.762 1.330 -2.255; H -3.919 2.540 -1.739; O 1.932 -2.889 2.266; H 1.039 -2.578 1.977; H 2.436 -2.047 2.370; O -0.297 -3.688 -1.564; H 0.605 -3.680 -1.161; H -0.241 -4.264 -2.341; O 0.448 -2.018 4.831; H -0.122 -1.359 4.383; H 0.999 -2.380 4.115; O 3.019 -0.361 2.548; H 2.164 0.077 2.311; H 3.617 -0.129 1.799; O 0.888 0.043 -3.377; H 0.992 -0.038 -4.337; H 0.036 -0.383 -3.149"}], "run_times": ["a search by a learned potential (OrbMol-v2, with a cheap continuum), with single points by B3LYP-D4 in C-PCM water in PySCF (26 atoms): 397 s on 16 vCPUs (AMD EPYC).", "relaxation of the likeliest forms by B3LYP-D4 in C-PCM water, in PySCF, 3 runs (20 to 26 atoms): 350 to 873 s each on 8 vCPUs (AMD EPYC, Intel Xeon).", "a search by a learned potential (OrbMol-v2, with a cheap continuum), with single points and forces by B3LYP-D4 in C-PCM water in PySCF, 3 runs (26 to 30 atoms): 518 to 933 s each on 16 vCPUs (AMD EPYC).", "a search by a learned potential (OrbMol-v2, with a cheap continuum), with single points by B3LYP-D4 in C-PCM water in PySCF, 2 runs (3 to 7 atoms): 18 to 44 s each on 8 vCPUs (AMD EPYC).", "relaxation of the likeliest forms by B3LYP-D4 in C-PCM water, in PySCF, 2 runs (3 to 7 atoms): 17 to 50 s each on 4 vCPUs (AMD EPYC).", "vibrations by B3LYP-D4 in C-PCM water, in PySCF, 2 runs (3 to 7 atoms): 5 to 67 s each on 4 vCPUs (AMD EPYC).", "def2-TZVPD single points in PySCF, in four functionals in SMD water, and in ωB97M-V also in C-PCM and a vacuum, 11 runs (3 to 26 atoms): 11 to 1,144 s each on 4 vCPUs (AMD EPYC, Intel Xeon).", "vibrations by B3LYP-D4 in C-PCM water, in PySCF, 5 runs (20 to 27 atoms): 427 to 1,404 s each on 16 vCPUs (AMD EPYC, Intel Xeon).", "a search of outer waters by a learned potential (OrbMol-v2, with a cheap continuum), 7 runs (43 to 66 atoms): 651 to 1,566 s each on 32 vCPUs (AMD EPYC, Intel Xeon).", "relaxation with outer waters by B3LYP-D4 in C-PCM water, in PySCF, 4 runs (43 to 59 atoms): 320 to 1,219 s each on 16 vCPUs (AMD EPYC, Intel Xeon).", "def2-TZVPD single points in PySCF, in three functionals in SMD water, 3 runs (59 to 63 atoms): 877 to 1,202 s each on 32 vCPUs (AMD EPYC).", "relaxation with outer waters by B3LYP-D4 in C-PCM water, in PySCF, 3 runs (62 to 66 atoms): 1,661 to 2,442 s each on 32 vCPUs (AMD EPYC, Intel Xeon).", "vibrations with outer waters by B3LYP-D4 in C-PCM water, in PySCF, 10 runs (43 to 63 atoms): 1,238 to 6,009 s each on 32 vCPUs (AMD EPYC, Intel Xeon).", "def2-TZVPD single points in PySCF, in three functionals in SMD water, 3 runs (43 atoms): 411 to 801 s each on 16 vCPUs (AMD EPYC).", "relaxation of the likeliest forms by B3LYP-D4 in C-PCM water, in PySCF (30 atoms): 1,573 s on 16 vCPUs (AMD EPYC).", "def2-TZVPD single points in PySCF, in four functionals in SMD water, and in ωB97M-V also in C-PCM and a vacuum, 3 runs (24 to 27 atoms): 625 to 1,133 s each on 8 vCPUs (AMD EPYC, Intel Xeon).", "a search for forms with more bound waters by a learned potential (OrbMol-v2, with a cheap continuum), with single points by B3LYP-D4 in C-PCM water in PySCF (30 atoms): 105 s on 8 vCPUs (Intel Xeon).", "def2-TZVPD single points in PySCF, in three functionals in SMD water (66 atoms): 1,064 s on 60 vCPUs (Intel Xeon)."]}